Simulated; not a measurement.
{"subject": "a clean grain boundary", "material": "Re (hcp)", "boundary": "(30-31)[1-210] symmetric tilt boundary", "method": "Plane-wave PAW DFT in our DFT code, at 0 K, without vibrations or spin–orbit coupling. The cell is a periodic bicrystal of 64 atoms, with two equivalent boundaries about 13 Å apart. r²SCAN relaxed its atoms (to 0.01 eV/Å, from a shaken start in place of the program's test for saddles) and its third vector, with the other two held at r²SCAN's bulk lattice. The boundary's energy is the bicrystal's excess over the perfect crystal, on the same k-points in the plane. The work of separation is the energy to part one boundary into two faces in the same repeat, so it has no plastic work and no larger reconstruction. The faces are as the cut leaves them, and may keep part of the boundary. r²SCAN relaxed the faces on a coarser mesh, and their energy is on the bicrystal's. The values in PBEsol and RPBE are single points on r²SCAN's structures, scaled evenly to each method's own bulk volume. The bicrystal's mesh has 96 k-points, a Gaussian smearing of 0.15 eV is extrapolated to none, and the smooth cutoff's middle is 450 eV in r²SCAN, 450 eV in PBEsol and 450 eV in RPBE. The search for lower electronic states was on for these energies.", "search": "Potentials only proposed the structures. 1,894 trials, many with annealing, varied the grains' slide and the boundary's number of atoms, in repeats of up to 2 coincidence cells. Most ran on the learned potential NEP89, and the learned potential PET-MAD ranked the best. The first two searches, which were independent, ended on the same energy. r²SCAN relaxed 4 candidates, and this is the lowest that ended soundly, or the simplest within 0.003 J/m² plus 0.7% of it. The cut is the weakest that the potential found among 58 flat and wavy ones, with the two weakest compared in r²SCAN.", "lab_check": "This sort missed its lab check, of clean boundaries in metals. The median of three of our higher-energy boundaries stood for a polycrystal. The energies were measured hot, and ours are at 0 K. Works of separation are unchecked.", "our_tests": "These are of samples from all our crystals. Of 62 boundaries searched again, about three times as long and from other seeds, 4 fell by 3 to 5% in energy and no other by over 1%. In 30, grains 1.7 times as thick changed the energy by 1.3% on average (at most 6.5%), and the excess volume by 0.03 Å (10% of its mean). Relaxing 13 again, with no symmetry and the program's own tolerances and test for saddles, left 12 within 0.5%, while one grain of the other transformed. On six, VASP's r²SCAN was within 3% of our DFT code's in the work of separation, and in the energy within 4%, or 0.003 J/m² for a twin of 0.02.", "doubts": ["Some of these results are doubtful; see the notes after them."], "geometry": {"relation": "The upper grain is the lower one turned by 180° about the boundary's normal.", "disorientation_deg": 20, "lower_grain's_directions": {"x": "[1-210]", "y": "[10-1-6]"}, "r²SCAN_lattice_constants_A": [2.758, 2.758, 4.462], "in_series": ["symmetric tilt about [1-210], at 160° (the tilt angle, which is 0° on (0001))", "twins by 180° about the boundary's normal"]}, "boundary_energy_J_m2": {"r²SCAN": 1.528, "PBEsol": 1.621, "RPBE": 1.462}, "work_of_separation_J_m2": {"r²SCAN": 5.32, "PBEsol": 5.63, "RPBE": 4.61}, "agreement": "The methods agree on the sign of the boundary's energy, and span 10% of r²SCAN's value. The methods agree on the sign of the work of separation, and span 19% of r²SCAN's value.", "r²SCAN_plain_faces": {"about": "r²SCAN relaxed the perfect crystal's slab, 14 Å thick or more and in its smallest repeat, at the flat cut on this plane that the potential found weakest. Where the grains' planes differ, it's the mean of their two slabs. The work to those faces is the work of that cleaving less the boundary's energy.", "work_of_cleaving_the_perfect_crystal_J_m2": 6.66, "work_of_separation_to_those_faces_J_m2": 5.13}, "r²SCAN_form": {"about": "A bond joins atoms within 3.32 Å. An atom is disturbed if its nearest shells, of twelve or more atoms, lie, as a root mean square, over a tenth of the shortest bond from their places in either grain. A hole's radius is the distance from its middle to the nearest nucleus. Counts are for one boundary.", "excess_volume_A3_per_A2": 0.17, "repeat_in_coincidence_cells": 1, "repeat's_area_A2": 37.5, "the_boundary's_plane_is": "no mirror or glide plane", "disturbed_atoms_per_nm2": 40.0, "net_bonds_missing_per_nm2": 2.7, "bonds_cut_in_separation_per_nm2": 50.7, "shortest_distances_A": {"bicrystal": {"Re–Re": 2.45}, "bulk": {"Re–Re": 2.74}}, "roomiest_hole's_radius_A": {"bicrystal": 2.16, "bulk": 1.94}}, "r²SCAN_sites": {"about": "The 12 most disturbed of the boundary's unlike sites, and then the bulk's.", "columns": ["element", "height_over_the_boundary_A", "in_each_repeat", "bonds", "shortest_bond_A", "mean_bond_A", "voronoi_volume_A3", "bader_charge_e"], "rows": [["Re", 0.79, 1, 12, 2.58, 2.78, 15.1, -0.02], ["Re", 2.52, 1, 12, 2.64, 2.81, 15.9, -0.02], ["Re", -1.57, 1, 12, 2.61, 2.78, 15.1, -0.03], ["Re", -0.63, 1, 12, 2.61, 2.8, 15.3, -0.03], ["Re", 2.01, 1, 12, 2.62, 2.74, 14.5, 0.02], ["Re", -0.42, 1, 12, 2.72, 2.81, 15.9, 0.07], ["Re", 1.61, 1, 11, 2.54, 2.72, 14.9, 0.0], ["Re", -2.43, 1, 11, 2.45, 2.7, 14.3, 0.03], ["Re", -4.84, 1, 11, 2.45, 2.7, 14.2, 0.03], ["Re", 3.33, 1, 11, 2.58, 2.67, 13.8, 0.02], ["Re", -0.51, 1, 11, 2.54, 2.67, 13.9, -0.05], ["Re", -3.3, 1, 13, 2.68, 2.83, 15.5, 0.0], ["Re", "bulk", null, 12, 2.74, 2.75, 14.7, 0.0]]}, "r²SCAN_other_forms": [{"repeat_in_coincidence_cells": 1, "boundary_energy_J_m2": 1.574, "excess_volume_A3_per_A2": 0.12}, {"repeat_in_coincidence_cells": 1, "boundary_energy_J_m2": 1.608, "excess_volume_A3_per_A2": 0.18}], "r²SCAN_structure": {"about": "The relaxed bicrystal, in Cartesian Å. One boundary lies at z = 12.71, and the other at about 0.", "cell": [[2.758, 0.0, 0.0], [-1.379, 13.597, 0.0], [0.0, 0.0, 25.424]], "atoms": ["Re 1.38 1.05 0.79", "Re 0.00 7.99 1.02", "Re 1.38 10.40 1.61", "Re 1.38 5.73 1.93", "Re 0.00 3.27 2.01", "Re 1.38 12.88 2.52", "Re 1.38 8.30 3.31", "Re 1.38 1.46 3.33", "Re 0.00 10.81 3.87", "Re 1.38 3.99 4.27", "Re 0.00 6.30 4.42", "Re 0.00 13.14 5.08", "Re 0.00 1.94 5.55", "Re 0.00 8.77 5.60", "Re 1.38 11.18 6.24", "Re 0.00 4.41 6.58", "Re 1.38 6.74 6.88", "Re 1.38 13.55 7.51", "Re 1.38 2.40 7.81", "Re 1.38 9.15 7.87", "Re 0.00 11.46 8.72", "Re 1.38 4.95 8.92", "Re 0.00 7.33 9.41", "Re 1.38 0.44 9.89", "Re 0.00 2.81 10.03", "Re 1.38 9.60 10.28", "Re 1.38 12.07 11.14", "Re 0.00 5.43 11.29", "Re 1.38 7.64 12.08", "Re 1.38 3.33 12.20", "Re 0.00 1.00 12.29", "Re 0.00 9.96 12.52", "Re 0.00 12.55 13.50", "Re 1.38 5.61 13.73", "Re 0.00 3.20 14.32", "Re 0.00 7.86 14.64", "Re 1.38 10.33 14.72", "Re 0.00 0.72 15.23", "Re 0.00 5.30 16.02", "Re 0.00 12.14 16.04", "Re 1.38 2.79 16.58", "Re 0.00 9.60 16.98", "Re 1.38 7.30 17.14", "Re 1.38 0.45 17.79", "Re 1.38 11.66 18.26", "Re 1.38 4.82 18.31", "Re 0.00 2.42 18.95", "Re 1.38 9.19 19.30", "Re 0.00 6.85 19.59", "Re 0.00 0.05 20.22", "Re 0.00 11.20 20.52", "Re 0.00 4.44 20.58", "Re 1.38 2.13 21.43", "Re 0.00 8.65 21.63", "Re 1.38 6.26 22.12", "Re 0.00 13.15 22.60", "Re 1.38 10.79 22.74", "Re 0.00 3.99 23.00", "Re 0.00 1.53 23.86", "Re 1.38 8.16 24.00", "Re 0.00 5.96 24.79", "Re 0.00 10.26 24.91", "Re 1.38 12.60 25.00", "Re 1.38 3.64 25.23"]}, "notes_on_the_results": {"doubts": ["The grains are distorted even in their middles (an atom's neighbours lie up to 0.18 Å from their places), so the two boundaries interact. ", "Its other forms may differ from it only in their grains' thickness."]}, "run_times": ["search for the boundary's low forms, on the learned potential NEP89 (in LAMMPS) and the learned potential PET-MAD, 2 runs: 800 to 822 s each on 16 vCPUs (AMD EPYC).", "r²SCAN relaxation of the bulk, in our DFT code (2 atoms): 26 s on 16 vCPUs (AMD EPYC).", "r²SCAN relaxation of one form of the boundary, with single points of it and of the perfect crystal, in our DFT code, 4 runs (62 to 70 atoms): 389 to 983 s each on 16 vCPUs (AMD EPYC 9755, Intel Xeon 6975P-C).", "r²SCAN single points of the bicrystal and the perfect crystal, in our DFT code, 3 runs (64 to 70 atoms): 1,661 to 3,433 s each on 16 vCPUs (AMD EPYC, AMD EPYC 9755, Intel Xeon).", "search for the weakest cut, on the learned potential PET-MAD (64 atoms): 113 s on 16 vCPUs (AMD EPYC).", "r²SCAN relaxation and single point of the cleaved cell, in our DFT code, 3 runs (36 to 64 atoms): 1,057 to 2,917 s each on 16 vCPUs (Intel Xeon).", "PBEsol relaxation of the bulk, in our DFT code (2 atoms): 17 s on 16 vCPUs (AMD EPYC).", "PBEsol single points of the bicrystal and the perfect crystal, in our DFT code (64 atoms): 2,183 s on 16 vCPUs (Intel Xeon).", "PBEsol single point of the cleaved cell, in our DFT code (64 atoms): 2,106 s on 16 vCPUs (Intel Xeon).", "RPBE relaxation of the bulk, in our DFT code (2 atoms): 18 s on 16 vCPUs (AMD EPYC).", "RPBE single points of the bicrystal and the perfect crystal, in our DFT code (64 atoms): 1,271 s on 16 vCPUs (Intel Xeon).", "RPBE single point of the cleaved cell, in our DFT code (64 atoms): 540 s on 16 vCPUs (AMD EPYC).", "search for the perfect crystal's weakest flat cut, on the learned potential PET-MAD (36 atoms): 41 s on 8 vCPUs (Intel Xeon)."]}